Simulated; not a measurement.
{"series": "K on Mg's site in different crystals", "what_changes": "the host, in order of its band gap", "about": "These values are gathered from the members' own records, and the series may have further members that aren't given here. A pair of members is compared in the methods that have both. The methods disagree on it if two put it in opposite orders, each by more than any stated margin, and it's otherwise too close to tell if one is within that margin. Signs are counted likewise. A percentage is null where the mean size is within the margin. Agreement between methods doesn't show that they're right.", "quantities": [{"quantity": "the donor level, at which it stops being positive, in eV below the conduction-band bottom", "methods_and_checks": ["Each member is one guest atom in a supercell at one k-point, corrected for the cell's size, and usually by a larger cell in r²SCAN, which in narrow gaps has four. With VASP its structures were searched for in PBEsol and relaxed in r²SCAN, with rVV10 where that is named. The hybrids HSE06 and DD-RSH-CAM, in our DFT code, start mainly from those and from each other's, and r²SCAN's levels are set against HSE06's band edges, so the three aren't independent. Spin–orbit coupling is left out. Where an element has several sites, members may be on different ones. A value that isn't settled is left out, and the members' own records have further doubts. On 104 measured levels r²SCAN was 14% of the gap off on average, which passed our mark. It missed on 3d metals on a site and in Ge. On 105 measured levels HSE06 was 13% of the gap off on average, which passed our mark. It missed on 3d metals on a site, on interstitials and in Ge. On 98 measured levels DD-RSH-CAM was 16% of the gap off on average, which passed our mark. It missed on 3d metals on a site, on interstitials, in Ge, on single acceptors, on interstitial hydrogen and on 3d metals. The tests of the method as it's run here weren't blind: the calculation, and our rules for which values count, were refined after results on those cases had been seen, though nothing was fitted to them. In earlier blind tests against measurement, all three passed our mark on hydrogen and missed it on single donors, and r²SCAN passed it on 3d metals and missed it on single acceptors. A level in the gap is never negative, so the tally of signs says nothing here."], "members": [{"member": "MgZn7Se8 (F-43m)", "note": "It isn't settled in r²SCAN.", "HSE06": 1.92, "DD-RSH-CAM": 2.28}, {"member": "MgZn3Se4 (P-43m)", "note": "It is (+1/−1) in HSE06 and DD-RSH-CAM. It isn't settled in r²SCAN.", "HSE06": 1.99, "DD-RSH-CAM": 2.42}, {"member": "MgZnO2 (Pmc2_1)", "note": "None is counted, though there may be one, in r²SCAN. In HSE06 and DD-RSH-CAM a state came from a start with a further trapped hole, which r²SCAN wasn't given.", "HSE06": 3.4, "DD-RSH-CAM": 3.76}, {"member": "MgO (Fm-3m)", "note": "None is counted, though there may be one, in r²SCAN. In HSE06 and DD-RSH-CAM a state came from a start with a further trapped hole, which r²SCAN wasn't given.", "HSE06": 6.47, "DD-RSH-CAM": 7.0}, {"member": "MgAl2O4 (Fd-3m)", "note": "None is counted, though there may be one, in r²SCAN. In HSE06 and DD-RSH-CAM a state came from a start with a further trapped hole, which r²SCAN wasn't given.", "HSE06": 6.21, "DD-RSH-CAM": 6.76}], "agreement": {"margin": 0.05, "DD-RSH-CAM against HSE06": {"on_each_member's_sign": {"agree": 5, "disagree": 0}, "on_each_pair's_order": {"agree": 10, "disagree": 0}, "mean_difference": 0.446, "mean_absolute_difference_as_percent_of_the_mean_size": 11.2, "mean_absolute_difference_in_changes_between_members_as_percent_of_their_mean_size": 4.1}}}, {"quantity": "the acceptor level, at which it turns negative, in eV above the valence-band top", "methods_and_checks": ["Each member is one guest atom in a supercell at one k-point, corrected for the cell's size, and usually by a larger cell in r²SCAN, which in narrow gaps has four. With VASP its structures were searched for in PBEsol and relaxed in r²SCAN, with rVV10 where that is named. The hybrids HSE06 and DD-RSH-CAM, in our DFT code, start mainly from those and from each other's, and r²SCAN's levels are set against HSE06's band edges, so the three aren't independent. Spin–orbit coupling is left out. Where an element has several sites, members may be on different ones. A value that isn't settled is left out, and the members' own records have further doubts. On 104 measured levels r²SCAN was 14% of the gap off on average, which passed our mark. It missed on 3d metals on a site and in Ge. On 105 measured levels HSE06 was 13% of the gap off on average, which passed our mark. It missed on 3d metals on a site, on interstitials and in Ge. On 98 measured levels DD-RSH-CAM was 16% of the gap off on average, which passed our mark. It missed on 3d metals on a site, on interstitials, in Ge, on single acceptors, on interstitial hydrogen and on 3d metals. The tests of the method as it's run here weren't blind: the calculation, and our rules for which values count, were refined after results on those cases had been seen, though nothing was fitted to them. In earlier blind tests against measurement, all three passed our mark on hydrogen and missed it on single donors, and r²SCAN passed it on 3d metals and missed it on single acceptors. A level in the gap is never negative, so the tally of signs says nothing here."], "members": [{"member": "MgZn7Se8 (F-43m)", "note": "It rests on a trapped carrier's orbital in r²SCAN.", "r²SCAN": 0.97, "HSE06": 0.68, "DD-RSH-CAM": 0.98}, {"member": "MgZn3Se4 (P-43m)", "note": "It is (+1/−1) in HSE06 and DD-RSH-CAM. It rests on a trapped carrier's orbital in r²SCAN.", "r²SCAN": 0.92, "HSE06": 0.64, "DD-RSH-CAM": 0.96}, {"member": "MgZnO2 (Pmc2_1)", "note": "It rests on a trapped carrier's orbital in r²SCAN. In HSE06 and DD-RSH-CAM a state came from a start with a further trapped hole, which r²SCAN wasn't given.", "r²SCAN": 1.42, "HSE06": 0.92, "DD-RSH-CAM": 2.53}, {"member": "MgO (Fm-3m)", "note": "It rests on a trapped carrier's orbital in r²SCAN. In HSE06 and DD-RSH-CAM a state came from a start with a further trapped hole, which r²SCAN wasn't given.", "r²SCAN": 1.43, "HSE06": 0.55, "DD-RSH-CAM": 2.03}, {"member": "MgAl2O4 (Fd-3m)", "note": "It rests on a trapped carrier's orbital in r²SCAN. In HSE06 and DD-RSH-CAM a state came from a start with a further trapped hole, which r²SCAN wasn't given.", "r²SCAN": 2.45, "HSE06": 1.45, "DD-RSH-CAM": 2.94}], "agreement": {"margin": 0.05, "all methods": {"on_each_member's_sign": {"agree": 5, "disagree": 0}, "on_each_pair's_order": {"agree": 6, "disagree": 2, "too_close_to_tell": 2}}, "HSE06 against r²SCAN": {"on_each_member's_sign": {"agree": 5, "disagree": 0}, "on_each_pair's_order": {"agree": 6, "disagree": 2, "too_close_to_tell": 2}, "mean_difference": -0.59, "mean_absolute_difference_as_percent_of_the_mean_size": 41.0, "mean_absolute_difference_in_changes_between_members_as_percent_of_their_mean_size": 57.7}, "DD-RSH-CAM against r²SCAN": {"on_each_member's_sign": {"agree": 5, "disagree": 0}, "on_each_pair's_order": {"agree": 8, "disagree": 0, "too_close_to_tell": 2}, "mean_difference": 0.45, "mean_absolute_difference_as_percent_of_the_mean_size": 31.3, "mean_absolute_difference_in_changes_between_members_as_percent_of_their_mean_size": 78.4}}}, {"quantity": "formation energy from the elements at 0 K, with the Fermi level in mid-gap, in eV", "methods_and_checks": ["The guest comes from its element at 0 K, and any atom that it replaces returns to its own, so no compound limits their chemical potentials. The Fermi level is in the middle of HSE06's gap, and each method has its own lowest charge there. The elements have r²SCAN's structures and magnetic orders in each method, but for weak moments and moves worth under 0.05 eV, and any change that r²SCAN found in a larger supercell is added in each. Unless it's noted otherwise, the r²SCAN and rev-vdW-DF2 values are VASP's, shifted by our DFT code's difference from it on single points in r²SCAN. The HSE06 value comes from the same code and supercells as its levels, with no dispersion forces. The rev-vdW-DF2 value comes from single points in VASP on r²SCAN's structures and spins, at each charge within 0.5 eV of the lowest in r²SCAN. HSE06's and rev-vdW-DF2's formation energies haven't been checked against measurements."], "members": [{"member": "MgZn7Se8 (F-43m)", "r²SCAN": 2.77, "HSE06": 2.9, "rev-vdW-DF2": 2.77}, {"member": "MgZn3Se4 (P-43m)", "r²SCAN": 2.51, "HSE06": 2.64, "rev-vdW-DF2": 2.51}, {"member": "MgZnO2 (Pmc2_1)", "note": "In HSE06 and DD-RSH-CAM a state came from a start with a further trapped hole, which r²SCAN wasn't given.", "r²SCAN": 5.0, "HSE06": 5.17, "rev-vdW-DF2": 4.96}, {"member": "MgO (Fm-3m)", "note": "In HSE06 and DD-RSH-CAM a state came from a start with a further trapped hole, which r²SCAN wasn't given.", "r²SCAN": 5.7, "HSE06": 5.69, "rev-vdW-DF2": 5.49}, {"member": "MgAl2O4 (Fd-3m)", "note": "In HSE06 and DD-RSH-CAM a state came from a start with a further trapped hole, which r²SCAN wasn't given.", "r²SCAN": 5.88, "HSE06": 5.82, "rev-vdW-DF2": 5.8}], "agreement": {"margin": 0.1, "all methods": {"on_each_member's_sign": {"agree": 5, "disagree": 0}, "on_each_pair's_order": {"agree": 10, "disagree": 0}}, "HSE06 against r²SCAN": {"on_each_member's_sign": {"agree": 5, "disagree": 0}, "on_each_pair's_order": {"agree": 10, "disagree": 0}, "mean_difference": 0.072, "mean_absolute_difference_as_percent_of_the_mean_size": 2.3, "mean_absolute_difference_in_changes_between_members_as_percent_of_their_mean_size": 6.2}, "rev-vdW-DF2 against r²SCAN": {"on_each_member's_sign": {"agree": 5, "disagree": 0}, "on_each_pair's_order": {"agree": 10, "disagree": 0}, "mean_difference": -0.066, "mean_absolute_difference_as_percent_of_the_mean_size": 1.5, "mean_absolute_difference_in_changes_between_members_as_percent_of_their_mean_size": 5.2}}}]}